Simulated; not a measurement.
{"formula": "NiCrAsO6", "space_group": "P4_2nm", "property": "electric field gradients and quadrupole couplings", "method": {"name": "r²SCAN+U (U = 2.4 eV on Ni and 1 eV on Cr)", "program": "our DFT code", "known_error": "In our tests on 74 crystals, none a known magnet or with a U, 83 quadrupole couplings lay typically 10% from the measured ones, but small ones can be far off, and in four salts with nearly degenerate d orbitals Fe's Mössbauer splittings were mostly 1.6 to 3 times too large."}, "notes": ["The gradients are for atoms at rest. Vzz is the tensor's principal value of largest size. A coupling is the size of eQVzz/h, for the isotope's tabulated quadrupole moment Q (Stone, IAEA, INDC(NDS)-0833, 2021). A site's number counts its element's sites in the structure's order.", "The gradient at Ni is less sure than the known error says. In our repeats of gradients over 0.3 × 10²¹ V/m² that passed our other checks, our DFT code's and VASP's sizes differed by over a quarter at 17 of 48 sites of Ni and 12 of 44 of Ir, against 4% of all others.", "The gradients are those of the magnetic state, whose order, uneven filling of the orbitals or slight distortion can give a site a gradient or an asymmetry that the structure's symmetry forbids. Where it makes a site's atoms differ, the largest is given. An NQR line leaves out the hyperfine field of that order, which would split it.", "The remaining notes are on the crystal's structure and ground state.", "r²SCAN+U can choose the wrong magnetic order, or give one to a crystal that really has none."], "caution": "Some of these results are doubtful; see the notes after them.", "structure": {"cell": {"a": 4.389, "c": 8.723}, "sites": [["Ni", "2a", 0, 0, 0], ["Cr", "2a", 0, 0, 0.3324], ["As", "2a", 0, 0, 0.6658], ["O", "4c", 0.1875, 0.1875, 0.5032], ["O", "4c", 0.1988, 0.1988, 0.8233], ["O", "4c", 0.2074, 0.2074, 0.171]], "relaxed_in": "r²SCAN+U (U = 2.4 eV on Ni and 1 eV on Cr)", "starting_structure": "a calculated one from the Alexandria database"}, "values": {"sites": {"Ni": {"Vzz_1e21_V_per_m2": 0.76, "asymmetry": 0.04, "isotope": "61Ni", "quadrupole_coupling_size_MHz": 2.97, "highest_NQR_line_MHz": 1.49}, "Cr": {"Vzz_1e21_V_per_m2": -6.91, "asymmetry": 0.11, "isotope": "53Cr", "quadrupole_coupling_size_MHz": 25.1, "highest_NQR_line_MHz": 12.6}, "As": {"Vzz_1e21_V_per_m2": 2.33, "asymmetry": 0.61, "Vzz_axis": "at right angles to c", "isotope": "75As", "quadrupole_coupling_size_MHz": 17.5, "highest_NQR_line_MHz": 9.29}, "O1": {"Vzz_1e21_V_per_m2": -10.6, "asymmetry": 0.67, "isotope": "17O", "quadrupole_coupling_size_MHz": 6.55, "highest_NQR_line_MHz": 1.83}, "O2": {"Vzz_1e21_V_per_m2": -9.57, "asymmetry": 0.69, "isotope": "17O", "quadrupole_coupling_size_MHz": 5.93, "highest_NQR_line_MHz": 1.65}, "O3": {"Vzz_1e21_V_per_m2": -10.9, "asymmetry": 0.9, "isotope": "17O", "quadrupole_coupling_size_MHz": 6.75, "highest_NQR_line_MHz": 1.81}}}, "ground_state": {"method": "r²SCAN+U", "program": "our DFT code", "energy_above_hull_meV_per_atom": 110, "magnetic_order": "ferromagnetic"}, "notes_on_the_results": {"notes": ["By Löwdin's projections, As's p orbital along the axis of Vzz holds 0.65 electrons, and the two across it 0.66 each on average. These counts move charge from anions to cations, so they compare only between sites with like neighbours, and to about 0.03 electron. In our tests an imbalance of under 0.2 electron followed the gradient poorly.", "At Ni, Cr, O1, O2 and O3, a coarser mesh of k-points may change the gradient by up to a quarter, or by 0.04 × 10²¹ V/m² where it is small.", "Where the asymmetry is near 1, Vzz's sign and axis say little.", "The remaining notes are on the crystal's structure and ground state.", "The electrons with a U may settle in several states, and this is the lowest that a search found in this cell.", "The crystal comes out as a metal with its U, which suits insulators: a U favours moments, and an order of charges or orbitals that would open a gap can be missed."]}, "run_times": {"this_property": ["Our DFT code, r²SCAN+U single point with electric field gradients, 2 runs (18 atoms, spin-polarised): 63 s (512 k-points) and 2.1 min (1,152 k-points) on 16 vCPUs (Intel Xeon).", "Our DFT code, r²SCAN+U single point (18 atoms, 512 k-points, spin-polarised): 65 s on 16 vCPUs (Intel Xeon).", "Together these used 69 vCPU-minutes."]}}